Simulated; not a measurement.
{"subject": "Diffusion of one Nb adatom at an A step (with a square microfacet) of Os(0001)", "series": ["Adatoms at an A step (with a square microfacet) of Os(0001), in which the adatom changes", "Nb adatoms at an A step (with a square microfacet) of metals' close-packed faces, in which the substrate's metal changes"], "substrate": "The cell has Os₁₀₈ and one adatom, in 8.19 × 19.40 Å at 90°, and is 24.6 Å high. It was cut from the hcp crystal (a = 2.731 Å in r²SCAN+rVV10, and r²SCAN+rVV10's c/a of 1.578), with close-packed rows along x, and its lowest 54 atoms are held. The slab is the vicinal (1 0 -1 8) face, whose straight steps have no kinks and lie only four or five rows apart. The clean slab was relaxed in each semilocal method, also from one random shake, which found nothing lower by over 0.02 eV. No other reconstruction was tried, whatever the real face does.", "method": {"r²SCAN+rVV10": "Plane-wave PAW in the DFT code, with a cutoff of 570 eV (the middle of a smooth one), 4 × 2 k-points shifted off Γ, Gaussian smearing of 0.15 eV extrapolated to zero, and a dipole correction. Sites and saddles were run without spin, unless a test of each found a lower magnetic state. Each site and saddle is converged to 0.03 eV/Å on DFT's own forces, and each saddle's DFT curvature along its path is negative or nearly zero, unless a doubt says otherwise. Forces had an SCF tolerance of 1e-6 eV an atom, which is looser than the default. Each energy had the default, and the program's search for lower electronic states.", "PBEsol": "Converged in the same way at its own lattice constant (-0.1%), with a cutoff of 420 eV. Its points began at r²SCAN+rVV10's, and it had no search of its own for other sites or paths.", "RPBE": "Converged in the same way at its own lattice constant (+1.2%), with a cutoff of 420 eV. Its points began at r²SCAN+rVV10's, and it had no search of its own for other sites or paths.", "search": "The learned potential PET-MAD-S v1.6.0, corrected to this case's 32 r²SCAN+rVV10 points, proposed the structures. From 18 unlike places it found 8 sites and traced 5 paths between sites, and 2 exchanges with one surface atom, of which DFT followed the lowest if it came within about 0.6 eV of the hops. Every energy here is DFT's, but which sites a saddle joins, and the stability of each point in other directions, rest on that corrected potential.", "left_out": "The energies have no zero-point or thermal part, and no spin–orbit coupling. The cell is neutral, and the surface has no defects but those named."}, "known_errors": ["Against 5 measured barriers along steps, r²SCAN+rVV10's median error is 35% (0.27 eV), and against 10 measured Ehrlich–Schwoebel barriers it is 0.15 eV (120% of their mean size), with 0.68 eV the worst. PBEsol's are 39% and 136%, and RPBE's 30% and 98%. Always guessing the median measured value would err by 18% and 0.05 eV (44%), so both miss our marks. It was noticed afterwards that one measured descent probably counts from a trap at the step's brink. Counted so, r²SCAN+rVV10's median error falls to 0.10 eV (85%), which still misses. Real steps have kinks, at which descent can be easier. On flat faces, mostly of metals, r²SCAN+rVV10's barriers have a median error of 26% against 87 measurements, which misses our mark of 20%.", "Against 26 measured adsorption energies of metal atoms, nearly all on metals, r²SCAN+rVV10's median error is 26% (0.53 eV; always guessing the measured median gives 15%), and it binds too strongly in 21. That misses our mark of 10%.", "A harder search from other starts, begun on another potential, was made for 7 random cases of this sort (1 slower one had not ended, and may do worse). It changed none of 27 barriers by over 0.03 eV, and 1 more had a value in only one of the searches. Rearranged structures are only met by chance, and it met one over 0.1 eV below the usual search's lowest in none of those cases.", "In 4 random cases at steps, one more layer with a finer k-mesh and more vacuum changed barriers by a mean of 0.02 eV (4% of their mean size) and at most 0.05 eV, and adsorption energies by a mean of 0.01 eV (1% or less of their mean size) and at most 0.01 eV. It changed one case's Ehrlich–Schwoebel barriers by more, from +0.09 to -0.06 eV by a hop, and from -0.07 to -0.16 by exchange. Wider terraces weren't tried. "], "meanings": "An adsorption energy is from the clean slab and the free atom, and is negative where the atom binds. The terrace's hop runs along the step, between the first and second rows behind the edge's own. A barrier for descending counts from the lowest site at the brink, or from the terrace's if the brink has none. An Ehrlich–Schwoebel barrier is the descent's saddle less that of the terrace's hop. In an exchange the adatom takes the place of an atom of the edge, and pushes it out to the step's foot. Exchange on the terrace and along the foot isn't covered, though on some (100) faces it is the terrace's easier move.", "energies_eV": {"barrier for hopping on the terrace": {"r²SCAN+rVV10": 0.555, "PBEsol": 0.554, "RPBE": 0.524}, "barrier for hopping along the step's foot": {"r²SCAN+rVV10": 1.111, "PBEsol": 1.144, "RPBE": 1.068}, "barrier for descending by a hop": {"r²SCAN+rVV10": 1.034, "PBEsol": 1.069, "RPBE": 0.939}, "barrier for descending by exchange": {"r²SCAN+rVV10": 0.915, "PBEsol": 0.934, "RPBE": 0.851}, "adsorption energy at the step's foot": {"r²SCAN+rVV10": -8.274, "PBEsol": -8.999, "RPBE": -7.613}}, "agreement_between_methods": ["The barrier for hopping along the step's foot spans 0.076 eV among these 3 methods, or 7% of their mean size.", "The adsorption energy at the step's foot spans 1.386 eV among these 3 methods, or 17% of their mean size.", "Of descent by a hop and descent by exchange, descent by exchange is lower in r²SCAN+rVV10, PBEsol and RPBE.", "They agree on the sign of each energy that more than one of them gives."], "rates_per_second": {"about": "At 25, 100, 250 and 400 °C, for crossing one copy of that saddle from the site that its barrier counts from, by transition-state theory with no tunnelling or recrossing. Every method takes r²SCAN+rVV10's prefactors, which treat the adatom alone, on a held slab, as a quantum harmonic oscillator. The prefactors haven't been checked against measurements, and an error of 0.1 eV in a barrier changes a rate 49-fold at 25 °C and 5.6-fold at 400 °C.", "hopping on the terrace": {"prefactor": "2.9e12, 2.9e12, 2.9e12, 2.9e12 (from vibrations of 3.4, 3.6 and 7.9 THz at the site, and 4.3 and 7.8 THz across the saddle)", "r²SCAN+rVV10": "1.2e3, 9.4e4, 1.3e7, 2.0e8", "PBEsol": "1.3e3, 9.7e4, 1.3e7, 2.1e8", "RPBE": "4.1e3, 2.5e5, 2.6e7, 3.5e8", "fastest_over_slowest": "3.3, 2.6, 2, 1.7"}, "hopping along the step's foot": {"prefactor": "4.6e12, 4.6e12, 4.6e12, 4.6e12 (from vibrations of 3.4, 3.6 and 6.9 THz at the site, and 2.5 and 7.2 THz across the saddle)", "r²SCAN+rVV10": "7.7e-7, 4.6e-3, 9.1e1, 2.2e4", "PBEsol": "2.1e-7, 1.6e-3, 4.4e1, 1.2e4", "RPBE": "4.1e-6, 1.7e-2, 2.4e2, 4.6e4", "fastest_over_slowest": "19, 11, 5.4, 3.7"}, "descending by a hop": {"prefactor": "3.0e12, 3.0e12, 3.0e12, 3.0e12 (from vibrations of 3.4, 3.4 and 7.8 THz at the site, and 3.9 and 7.7 THz across the saddle)", "r²SCAN+rVV10": "1.0e-5, 3.2e-2, 3.3e2, 5.4e4", "PBEsol": "2.6e-6, 1.1e-2, 1.5e2, 3.0e4", "RPBE": "4.0e-4, 6.2e-1, 2.7e3, 2.8e5", "fastest_over_slowest": "1.6e2, 57, 18, 9.4"}, "descending by exchange": {"prefactor": "2.9e12, 2.9e12, 2.9e12, 2.9e12 (assumed to be that for hopping on the terrace, so these rates may be tenfold off or more)", "r²SCAN+rVV10": "1.0e-3, 1.3e0, 4.5e3, 4.1e5", "PBEsol": "4.8e-4, 7.1e-1, 2.9e3, 3.0e5", "RPBE": "1.2e-2, 9.4e0, 1.9e4, 1.2e6", "fastest_over_slowest": "25, 13, 6.3, 4.2"}}, "sites_and_saddles_in_r²SCAN+rVV10": {"terrace site": {"nearest_neighbours_A": "3 Os at 2.46", "distance_beyond_the_edge's_row_A": -3.01, "height_over_the_edge's_row_A": 1.91, "most_displaced_atom_of_the_slab": "Os, by 0.12 Å", "adatom's_Bader_charge_e": 0.94, "adatom's_Hirshfeld_moment_muB": 0.02, "cell's_moment_muB": 1.26, "change_in_the_work_function_eV": -0.63, "atoms_around_the_adatom_A": "Nb 0.00 0.00 0.00; Os 0.00 -1.22 -2.13; Os 1.44 1.22 -1.58; Os -1.44 1.22 -1.58; Os 0.00 3.40 -1.19; Os 2.75 -1.15 -2.18; Os -2.75 -1.15 -2.18; Os 0.00 0.87 -3.90"}, "saddle on the terrace": {"energy_over_the_terrace_site_eV": 0.555, "nearest_neighbours_A": "1 Os at 2.38, 1 Os at 2.39, 1 Os at 2.76", "distance_beyond_the_edge's_row_A": -3.54, "height_over_the_edge's_row_A": 1.93, "most_displaced_atom_of_the_slab": "Os, by 0.13 Å", "adatom's_Bader_charge_e": 0.95, "adatom's_Hirshfeld_moment_muB": 0.0, "cell's_moment_muB": 1.23, "change_in_the_work_function_eV": -0.62, "adatom's_rough_share_of_the_motion_along_the_path": 0.94, "atoms_around_the_adatom_A": "Nb 0.00 0.00 0.00; Os 0.97 -0.72 -2.05; Os -0.51 1.79 -1.50; Os -1.79 -0.64 -2.00; Os 2.29 1.72 -1.52; Os -0.44 -2.91 -2.60; Os -3.21 1.72 -1.56; Os 0.92 1.39 -3.79"}, "site at the brink": {"energy_over_the_terrace_site_eV": 0.219, "nearest_neighbours_A": "2 Os at 2.45, 1 Os at 2.47", "distance_beyond_the_edge's_row_A": -0.6, "height_over_the_edge's_row_A": 1.88, "most_displaced_atom_of_the_slab": "Os, by 0.14 Å", "adatom's_Bader_charge_e": 0.9, "adatom's_Hirshfeld_moment_muB": 0.0, "change_in_the_work_function_eV": -0.56, "atoms_around_the_adatom_A": "Nb 0.00 0.00 0.00; Os -1.44 1.10 -1.64; Os 1.44 1.10 -1.64; Os 0.00 -1.24 -2.14; Os -2.74 -1.16 -2.17; Os 2.74 -1.16 -2.17; Os 0.00 0.83 -3.84"}, "saddle of the descent by a hop": {"energy_over_the_terrace_site_eV": 1.253, "nearest_neighbours_A": "2 Os at 2.34", "distance_beyond_the_edge's_row_A": 0.84, "height_over_the_edge's_row_A": 1.75, "most_displaced_atom_of_the_slab": "Os, by 0.06 Å", "adatom's_Bader_charge_e": 0.85, "adatom's_Hirshfeld_moment_muB": 0.0, "change_in_the_work_function_eV": -0.72, "adatom's_rough_share_of_the_motion_along_the_path": 0.96, "atoms_around_the_adatom_A": "Nb 0.00 0.00 0.00; Os 1.39 -0.42 -1.84; Os -1.39 -0.42 -1.84; Os 0.00 -2.60 -2.35; Os 0.00 -0.60 -4.06; Os -1.37 1.74 -3.49; Os 1.37 1.74 -3.49"}, "saddle of the descent by exchange": {"energy_over_the_terrace_site_eV": 1.134, "nearest_neighbours_A": "1 Os at 2.34, 1 Os at 2.48, 1 Os at 2.69", "distance_beyond_the_edge's_row_A": -0.54, "height_over_the_edge's_row_A": 1.32, "most_displaced_atom_of_the_slab": "Os, by 1.42 Å, with its neighbours 1 Nb at 2.34, 2 Os at 2.44 Å", "adatom's_Bader_charge_e": 1.02, "adatom's_Hirshfeld_moment_muB": 0.0, "change_in_the_work_function_eV": -0.45, "adatom's_rough_share_of_the_motion_along_the_path": 0.39, "atoms_around_the_adatom_A": "Nb 0.00 0.00 0.00; Os -0.96 1.98 -0.80; Os 1.15 -1.45 -1.65; Os -1.62 -1.43 -1.61; Os 2.47 0.86 -1.12; Os -3.06 0.79 -1.09; Os 1.12 0.65 -3.31; Os -1.55 0.67 -3.20; Os -0.19 3.04 -2.87; Os -0.23 -1.66 -3.84"}, "site at the step's foot": {"nearest_neighbours_A": "2 Os at 2.53, 2 Os at 2.70, 1 Os at 2.72", "distance_beyond_the_edge's_row_A": 2.36, "height_over_the_edge's_row_A": 0.01, "most_displaced_atom_of_the_slab": "Os, by 0.09 Å", "adatom's_Bader_charge_e": 1.11, "adatom's_Hirshfeld_moment_muB": 0.0, "change_in_the_work_function_eV": -0.28, "atoms_around_the_adatom_A": "Nb 0.00 0.00 0.00; Os 1.40 -0.16 -2.10; Os -1.40 -0.16 -2.10; Os 1.35 -2.28 -0.52; Os -1.35 -2.28 -0.52; Os 0.00 2.18 -1.63; Os 0.00 -2.48 -2.68; Os 2.74 2.13 -1.70; Os -2.74 2.13 -1.70"}, "saddle along the step's foot": {"energy_over_the_terrace_site_eV": -0.39, "nearest_neighbours_A": "1 Os at 2.38, 2 Os at 2.66, 1 Os at 2.82", "distance_beyond_the_edge's_row_A": 2.9, "height_over_the_edge's_row_A": -0.06, "most_displaced_atom_of_the_slab": "Os, by 0.10 Å", "adatom's_Bader_charge_e": 1.1, "adatom's_Hirshfeld_moment_muB": 0.0, "change_in_the_work_function_eV": -0.32, "adatom's_rough_share_of_the_motion_along_the_path": 0.95, "atoms_around_the_adatom_A": "Nb 0.00 0.00 0.00; Os 0.00 -0.73 -2.26; Os -1.38 1.56 -1.66; Os 1.38 1.56 -1.66; Os 0.00 -2.76 -0.57; Os -2.74 -0.69 -2.18; Os 2.74 -0.69 -2.18; Os -2.74 -2.84 -0.56; Os 2.74 -2.84 -0.56; Os 0.00 3.92 -1.22"}}, "clean_surface": {"work_function_eV": {"r²SCAN+rVV10": 5.12, "PBEsol": 5.11, "RPBE": 4.85}}, "free_atom": {"moment_muB": {"r²SCAN+rVV10": 5.0, "PBEsol": 5.0, "RPBE": 5.0}, "has_fractional_occupations_in": ["PBEsol"]}, "run_times": ["r²SCAN+rVV10 relaxation of a bulk metal in the DFT code (2 atoms): 18 s on 8 vCPUs (AMD EPYC).", "r²SCAN+rVV10 relaxation of a clean slab (108 atoms): 120 s on one H100.", "search for sites and paths on the learned potential PET-MAD-S v1.6.0 (109 atoms): 275 s on 8 vCPUs (Intel Xeon).", "r²SCAN+rVV10 single points that steer the search in the DFT code, 5 runs (109 atoms): 34 to 126 s each on one H100.", "search for sites and paths on the learned potential PET-MAD-S v1.6.0, corrected to the DFT points so far, 2 runs (109 atoms): 413 to 465 s each on 8 vCPUs (AMD EPYC, Intel Xeon).", "r²SCAN+rVV10 points that settle a minimum, and its search for lower states, in the DFT code, 3 runs (109 atoms): 106 to 181 s each on one H100.", "r²SCAN+rVV10 points that settle a saddle, and its search for lower states, in the DFT code, 4 runs (109 atoms): 116 to 222 s each on one H100.", "r²SCAN+rVV10 single point of a clean slab, with the search for lower states, in the DFT code (108 atoms): 113 s on one H100.", "r²SCAN+rVV10 states of a free atom in the DFT code (1 atoms): 95 s on 8 vCPUs (AMD EPYC).", "r²SCAN+rVV10 single points for the adatom's vibrations in the DFT code, 6 runs (109 atoms): 35 to 90 s each on one H100.", "PBEsol relaxation of a bulk metal in the DFT code (2 atoms): 9 s on 8 vCPUs (AMD EPYC).", "PBEsol relaxation of a clean slab, 2 runs (108 atoms): 11 to 28 s each on one H100.", "PBEsol single point of a clean slab, with the search for lower states, in the DFT code (108 atoms): 26 s on one H100.", "PBEsol states of a free atom in the DFT code (1 atoms): 28 s on 8 vCPUs (AMD EPYC).", "PBEsol points that settle a minimum, and its search for lower states, in the DFT code, 3 runs (109 atoms): 34 to 50 s each on one H100.", "PBEsol points that settle a saddle, and its search for lower states, in the DFT code, 4 runs (109 atoms): 48 to 63 s each on one H100.", "RPBE relaxation of a bulk metal in the DFT code (2 atoms): 9 s on 8 vCPUs (AMD EPYC).", "RPBE relaxation of a clean slab, 2 runs (108 atoms): 13 to 44 s each on one H100.", "RPBE single point of a clean slab, with the search for lower states, in the DFT code (108 atoms): 28 s on one H100.", "RPBE states of a free atom in the DFT code (1 atoms): 17 s on 8 vCPUs (AMD EPYC).", "RPBE points that settle a minimum, and its search for lower states, in the DFT code, 3 runs (109 atoms): 41 to 46 s each on one H100.", "RPBE points that settle a saddle, and its search for lower states, in the DFT code, 4 runs (109 atoms): 44 to 61 s each on one H100."]}